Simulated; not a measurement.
{"step": "HI* → H* + I*", "face": "NiSi(010)", "about": "Part of a network of reactions for the thermal atomic layer deposition of NiSi on itself. The slab was cut from the crystal at rev-vdW-DF2's lattice (a = 5.156, b = 3.364, c = 5.600 Å), and is 6.7 Å thick, with its lowest 40% of atoms held and Ni and Si outermost. In rev-vdW-DF2 its surface energy is 16% above that of the lowest face that was tried, (111), at chemical potentials midway between those of the film's equilibria with its two neighbouring solids. In rev-vdW-DF2's tests of this slab with Cl, CO and an adatom, a finer k-mesh than the energies' moved an energy of adsorption by up to 0.01 eV (0.9%), a wider cell (where the site was the same) by 0.05 eV (3.9%), and more held layers by 0.03 eV (2.3%), where the percentages are of those energies' mean size. Large adsorbates in the wide cell also shift the top atoms sideways, by up to 0.5 Å, which those tests don't cover. ", "method": "Plane-wave PAW DFT in our DFT code. rev-vdW-DF2 made the structures and vibrations, from starts that learned potentials proposed, and r²SCAN+rVV10, optB88-vdW and RPBE are single points on those structures. optB88-vdW is close kin to rev-vdW-DF2, so their agreement shows little, and RPBE has no dispersion, so it binds large fragments too weakly. A star marks what is adsorbed. Each fragment is alone in its cell on a clean face, where a film that grows is crowded and rough. Energies are electronic, with no zero-point energy unless they say so. The slab is Ni40Si40, with its lowest 32 atoms held, in a cell of 1.16 nm² by 22.5 Å, with a dipole correction. Its k-mesh is 2×2 shifted for structures and 3×3 shifted for energies, which are extrapolated from a Gaussian smearing of 0.2 eV. Each energy had a search for lower electronic states. rev-vdW-DF2's also tested for a magnet, and the other methods have spin only where it found one. Wavenumbers are with the slab held still, so by the reduced mass the stretch of a bond to one of its atoms is too low, by up to about half where that atom is much the lighter. Reactants and products are each at their lowest found, and apart, from runs that aren't among those timed here. Free molecules and solids were relaxed in rev-vdW-DF2 too, in cells and meshes of their own, and each method has one cutoff for them and the slab. Atoms count as bonded within 1.22 times the sum of their covalent radii plus 0.1 Å, and hollows of different stacking aren't told apart.", "search": "The learned potential PET-MAD began 18 scans and 40 guesses with the bonds half made, and refined the lowest, which it also tried at 24 other places. Another learned potential climbed from 32 copies of the lowest tops. DFT tried 3 of the lowest paths, and a lower one may exist. Moves between sites and conformers are taken to be faster than the step. One calculator jumped between all these structures, which is the likely cause of any warning on its trajectory's energy.", "known_errors": ["Against 15 barriers of small molecules on Ru, Rh, Ir and NiAl, derived from measurements (three are those of functionals that match molecular beams, one of them RPBE), the mean absolute error was 0.41 eV (46% of the mean size) in rev-vdW-DF2, 0.50 (55%) in r²SCAN+rVV10, 0.35 (39%) in optB88-vdW and 0.16 (18%) in RPBE. On average rev-vdW-DF2 put the 7 from the gas 0.56 eV (77%) too low, the 5 splittings on the surface 0.29 eV (31%) too low and the 3 recombinations 0.28 eV (22%) too high. In rev-vdW-DF2, 29 differences between them of over 0.2 eV (0.87 on average) were 58% off, and 86% had the right sign. So rev-vdW-DF2 missed our pass mark (0.2 eV and 25%, with differences under 50% off and 85% right in sign). RPBE met it. Trends between faces are barely tested. No measured case had a halogen, a precursor or a large ligand, or was on Mo or a silicide.", "A random 162 steps were searched again on PET-MAD alone, about three times as hard and from another seed. In rev-vdW-DF2 its top was over 0.1 eV lower (about 14% of a typical barrier) in 24, and that much higher in 11. Only 10 of the lower ones were converged saddles that lead to the products, and those were at most 0.5 eV lower.", "As a test of the program alone, VASP made r²SCAN+rVV10 single points on the same structures for 1099 steps of smaller fragments without spin. Its barriers differed from our DFT code's by a mean 0.004 eV (0.6% of their mean size), and by at most 0.03."], "outcome": "In DFT a rough band between a minimum of the reactants and one of the products showed no saddle above both, so the top is the highest minimum on it.", "top_above_the_reactants_eV": {"rev-vdW-DF2": 0.05, "r²SCAN+rVV10": 0.05, "optB88-vdW": 0.04, "RPBE": 0.0, "range": "0.05 eV, of values near zero (0.01 eV without RPBE)"}, "top_above_the_free_molecule_eV": {"rev-vdW-DF2": -0.38, "r²SCAN+rVV10": -0.42, "optB88-vdW": -0.4, "RPBE": 0.09, "range": "0.51 eV, 158% of their mean size (0.04 eV without RPBE)", "signs": "differ, but only by RPBE's"}, "reaction_energy_eV": {"rev-vdW-DF2": -1.6, "r²SCAN+rVV10": -1.86, "optB88-vdW": -1.59, "RPBE": -1.49, "range": "0.37 eV, 23% of their mean size (0.27 eV without RPBE)", "signs": "agree"}, "rates": {"about": "By transition-state theory, at kT/h over the highest in free energy of the top and the two sides, with no tunnelling, diffusion or count of equivalent paths. Where two fragments meet, a constant is per site, and is to be multiplied by both coverages. The adsorbate's atoms vibrate harmonically on a rigid slab, with imaginary modes and those under 50 cm⁻¹ raised to that, which understates the entropy of what is loosely bound.", "°C": [200, 300, 400], "forward": {"rev-vdW-DF2_zero_point_change_to_the_top_eV": 0.0, "rev-vdW-DF2_prefactor_over_the_top_at_300_°C_per_s": "2.4e+13", "log10_rate_constant_per_s": {"rev-vdW-DF2": [12.8, 13.0, 13.1], "r²SCAN+rVV10": [12.8, 13.0, 13.1], "optB88-vdW": [12.9, 13.1, 13.1], "RPBE": [13.0, 13.1, 13.1], "range": [0.2, 0.1, 0.0], "range_without_RPBE": [0.1, 0.1, 0.0]}}, "backward": {"rev-vdW-DF2_zero_point_change_to_the_top_eV": -0.04, "rev-vdW-DF2_prefactor_over_the_top_at_300_°C_per_s": "8.9e+13", "log10_rate_constant_per_s": {"rev-vdW-DF2": [-3.3, -0.2, 2.0], "r²SCAN+rVV10": [-6.1, -2.5, 0.1], "optB88-vdW": [-3.1, 0.0, 2.1], "RPBE": [-2.0, 0.9, 2.9], "range": [4.1, 3.4, 2.8], "range_without_RPBE": [3.0, 2.5, 2.0]}}, "from_the_gas": {"about": "Of an ideal gas that is trapped at every collision, and then either leaves or takes this step, on 15 sites a nm².", "collisions_per_site_and_s_at_10_Pa": [7100.0, 6500.0, 6000.0], "log10_chance_per_collision": {"rev-vdW-DF2": [0.0, 0.0, 0.0], "r²SCAN+rVV10": [0.0, 0.0, 0.0], "optB88-vdW": [0.0, 0.0, 0.0], "RPBE": [-3.1, -2.7, -2.4], "range": [3.1, 2.7, 2.4], "range_without_RPBE": [0.0, 0.0, 0.0]}}}, "in_rev-vdW-DF2": {"apart": {"HI*": "I to 1 Ni", "H*": "H to 1 Si", "I*": "I to 1 Ni and 2 Si"}, "along_the_path": {"before": {"eV_against_the_top_on_the_structures_mesh": 0.0, "parting_I1–H2_Å": 1.65, "bonded": "I to 1 Ni"}, "top": {"eV_against_the_top_on_the_structures_mesh": 0.0, "parting_I1–H2_Å": 1.65, "bonded": "I to 1 Ni"}, "after": {"eV_against_the_top_on_the_structures_mesh": -1.61, "parting_I1–H2_Å": 3.21, "bonded": "I to 1 Ni and 2 Si; H to 1 Si"}}, "at_the_top": {"bonds_to_the_slab_Å": {"I1–Ni(s)": [2.71]}, "own_bonds_Å": {"I1–H2": 1.65}, "bader_charge_e": 0.08, "bader_charges_e": {"I1": 0.13, "H2": -0.06}, "work_function_eV": {"clean": 5.01, "with_it": 4.58}, "d_band_centre_of_the_bonded_atoms_when_clean_eV": -1.77, "largest_move_of_a_slab_atom_Å": 0.19, "wavenumbers_cm-1": "15 31 66 85 335 2083", "structure_Å": "I1 0.00 0.00 2.72; H2 0.79 1.33 3.28; Ni(s) 0.59 -0.20 0.09"}}, "notes": ["Another path has a saddle in rev-vdW-DF2, at +0.08 eV from this top.", "No barrier was sought between the gas and its adsorbed state."], "run_times": ["a search for a fragment's poses with the learned potential PET-MAD (82 atoms): 223 s on 16 vCPUs (Intel Xeon).", "a search for a step's saddles with the learned potential PET-MAD (82 atoms): 600 s on 16 vCPUs (AMD EPYC).", "rev-vdW-DF2 search for a saddle and its ends in our DFT code, with the learned potential PET-MAD choosing the steps, 2 runs (82 atoms): 447 to 2,278 s each on 16 vCPUs (AMD EPYC).", "rev-vdW-DF2 relaxation of a slab in our DFT code (80 atoms): 40 s on 16 vCPUs (Intel Xeon).", "rev-vdW-DF2 single point on a slab in our DFT code, with a search for lower electronic states, 3 runs (80 to 82 atoms): 25 to 480 s each on 16 vCPUs (AMD EPYC, Intel Xeon).", "r²SCAN+rVV10 single point on a slab in our DFT code, with a search for lower electronic states, 2 runs (80 to 82 atoms): 162 to 243 s each on 16 vCPUs (Intel Xeon).", "optB88-vdW single point on a slab in our DFT code, with a search for lower electronic states, 2 runs (80 to 82 atoms): 48 to 114 s each on 16 vCPUs (Intel Xeon).", "RPBE single point on a slab in our DFT code, with a search for lower electronic states, 2 runs (80 to 82 atoms): 28 to 47 s each on 16 vCPUs (AMD EPYC).", "searches for saddles and their ends with a learned potential, and not DFT (82 atoms): 23 s on one shared H100.", "rev-vdW-DF2 force constants of an adsorbate by finite differences in our DFT code (82 atoms): 177 s on 16 vCPUs (AMD EPYC)."]}